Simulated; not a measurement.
{"formula": "La5Cu2Sn", "space_group": "I4/mcm", "property": "orbital make-up of the electronic states", "method": {"name": "r²SCAN, with Löwdin's projections of the states", "program": "our DFT code", "known_error": "In our tests on 61 crystals, our DFT code and VASP agreed within 0.05 eV on a centre and 1 point on a share nine times in ten, but another choice of orbitals often changes a share by 10 to 60% of itself, and typically moves a centre by 0.1 eV, or by 0.3 for an early metal's d and 0.7 for a metal's p."}, "notes": ["Our DFT code projects the states on free atoms' orbitals, made orthogonal by Löwdin's method, and our own script averages over energy, so counts and shares are approximate.", "A shell's centre is the mean energy of the middle 80% of its filled states, over all its element's atoms, and its marks are the means around their 10% and 90% points. Its count includes its share of the bonds, so a formally empty shell has one too.", "Energies are from the Fermi level, and states are counted down to −12 eV, or −17 for La 5d, Sn 5s and Sn 5p. A shell may have gaps between its marks, so its centre is a mean and needn't be a level. Weight in a distant band can pull a mark far out, and the centre too.", "Densities of states are of both spins, and are converged to about 5%, except beside narrow peaks and in dips. Those at the Fermi level are averaged over about 0.1 eV, so beside a steep edge they take in its tail.", "The rest of the states lies in shells that aren't named, such as most elements' outer s, or in no orbital, as between the atoms. Most metals' empty p shells aren't projected on, so their neighbours' counts and shares take in part of that weight.", "The d shell of La is wide enough to take in part of the neighbours' states, so its weight in the filled states and at the Fermi level can be too high.", "The f shell of La is empty in the free atom, so its count is mixed in from other states, and its weight in the filled states and at the Fermi level depends much on the projection.", "These states are calculated without spin–orbit coupling, which would split Sn 5p."], "caution": "The crystal's structure or ground state is in some doubt; see the notes after the results.", "structure": {"cell": {"a": 8.35, "c": 13.579}, "sites": [["La", "4c", 0, 0, 0], ["La", "16l", 0.1577, 0.6577, 0.1424], ["Cu", "8h", 0.3748, 0.8748, 0], ["Sn", "4a", 0, 0, 0.25]], "relaxed_in": "r²SCAN", "starting_structure": "a calculated one from the Alexandria database"}, "values": {"filled_shells": {"La 5d": {"electrons_per_atom": 2.3, "centre_eV": -1.44, "lower_mark_eV": -3.8, "upper_mark_eV": -0.2}, "La 4f": {"electrons_per_atom": 0.1, "centre_eV": -1.15, "lower_mark_eV": -3.3, "upper_mark_eV": -0.1}, "Cu 3d": {"electrons_per_atom": 9.7, "centre_eV": -3.18, "lower_mark_eV": -3.4, "upper_mark_eV": -2.8}, "Sn 5s": {"electrons_per_atom": 1.3, "centre_eV": -7.14, "lower_mark_eV": -7.3, "upper_mark_eV": -6.3}, "Sn 5p": {"electrons_per_atom": 2.9, "centre_eV": -1.77, "lower_mark_eV": -2.6, "upper_mark_eV": -0.7}}, "states_at_the_fermi_level_per_eV_per_atom": 0.95, "mean_states_per_eV_per_atom_in_ranges_from_the_fermi_level": {"−1.5 to 0 eV": 0.79, "−0.3 to 0 eV": 0.92, "0 to 0.3 eV": 1.14, "0 to 1.5 eV": 1.35}, "shares_at_the_fermi_level_percent": {"La 5d": 73, "La 4f": 7, "Sn 5p": 4, "Cu 3d": 3, "the rest": 13}, "states_at_the_fermi_level_per_eV_per_atom_of_its_element": {"La 5d": 1.11, "La 4f": 0.11, "Cu 3d": 0.11, "Sn 5s": 0.037, "Sn 5p": 0.28}}, "ground_state": {"method": "r²SCAN", "program": "our DFT code", "energy_above_hull_meV_per_atom": 22, "magnetic_order": "ferromagnetic"}, "notes_on_the_results": {"notes": ["Within 1.5 eV of the Fermi level the density of states, per eV and atom and averaged over about 0.1 eV, is highest (1.86) at the upper end of that range. Within 1.5 eV of the Fermi level it is lowest (0.30) at −1.40 eV.", "The remaining notes are on the crystal's structure and ground state.", "DFT often gives a metal weak moments that the real one lacks, so this one's may not be real."]}, "run_times": {"this_property": ["Our DFT code, r²SCAN single point with density of states (16 atoms, 6×6×6 k-mesh, 10×10×10 k-mesh for the density of states, spin-polarised): 2.0 min on 16 vCPUs (AMD EPYC)."]}}